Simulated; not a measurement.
{"formula": "HfSi", "space_group": "Pnma", "property": "relaxed structure and ground state", "method": {"name": "optB88-vdW", "program": "VASP 6.6.1", "in_general": "The crystal is relaxed with density functional theory in VASP, a plane-wave PAW code, using optB88-vdW, a nonlocal van der Waals functional, with spin. DFT starts from a learned potential's guess (PET-MAD or PET-OMat) where that lies near the starting structure, and from the starting structure too where the guess goes far. A few collinear magnetic orders are tried wherever a moment survives, and the relaxation keeps the starting symmetry unless such an order lowers it. All this is at 0 K, for perfectly ordered crystals, without zero-point energy, spin–orbit coupling or a Hubbard U. VASP gives the energies, forces and stresses, and our own optimiser moves the atoms and the cell, with the stress corrected for the finite cutoff."}, "structure": {"cell": {"a": 6.915, "b": 3.789, "c": 5.249}, "sites": [["Hf", "4c", 0.1754, 0.25, 0.1261], ["Si", "4c", 0.0444, 0.25, 0.6419]], "relaxed_in": "optB88-vdW", "starting_structure": "a measured one from the Crystallography Open Database", "before_relaxation": {"space_group": "Pnma", "cell": {"a": 6.889, "b": 3.772, "c": 5.223}, "sites": [["Hf", "4c", 0.178, 0.25, 0.124], ["Si", "4c", 0.04, 0.25, 0.63]]}}, "values": {"volume_Å3_per_atom": 17.19, "density_g_per_cm3": 9.98, "formation_energy_eV_per_atom": -0.727, "band_gap_eV": 0.0, "magnetic_order": "none"}, "measured": ["Measured at an unlisted temperature: a = 6.889 Å, b = 3.772 Å and c = 5.223 Å (Russian Metallurgy, page 128, 1969; COD 1538648). The relaxed volume is 1.3% larger. In the measured cell, the relaxed fractional coordinates put every atom within 0.07 Å of its measured place."], "notes_on_the_results": {"notes": ["Relaxed HfSi: space group Pnma, 8 atoms in the primitive cell, 17.19 Å³ per atom, 9.98 g/cm³", "Neighbours: Hf has 7 Si at 2.70 to 2.91 Å and 6 Hf (2 at 3.35 and 4 at 3.40 Å). Si has 2 Si at 2.49 Å and 7 Hf at 2.70 to 2.91 Å.", "Formation energy: −0.727 eV per atom, from hcp Hf (space group P6_3/mmc) and Si (space group Fd-3m).", "Magnetism: no moments. No lower state came from starting with parallel spins.", "Band gap (optB88-vdW): none, as the valence and conduction bands overlap, by at least 0.57 eV. The density of states at the Fermi level, averaged over about 0.1 eV, is 0.20 per eV per atom."]}, "run_times": {"this_calculation": ["VASP, optB88-vdW single point, 4 runs (8 atoms): from 15 s (36 k-points, spin-polarised, light settings) to 79 s (168 k-points, spin-polarised, light settings) on 16 vCPUs (AMD EPYC), summing to 2.9 min.", "The learned potential PET-OMat, finite-difference Hessian to precondition DFT's relaxation, 2 runs (8 atoms): 8 s each on 4 vCPUs (Intel Xeon).", "VASP, optB88-vdW relaxation, 2 runs (8 atoms): 1.9 min (360 k-points, 3 steps) and 1.9 min (144 k-points, 4 steps) on 16 vCPUs (AMD EPYC).", "VASP, optB88-vdW single point with band energies (8 atoms, 320 k-points, bands at 721 k-points): 5.4 min on 16 vCPUs (Intel Xeon).", "Together these used 3.2 vCPU-hours."]}}